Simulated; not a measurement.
{"formula": "ZrVSi2O7", "space_group": "C2", "property": "spontaneous polarisation and its reversal", "method": {"name": "r²SCAN+U (U = 1 eV on V), with a search for a non-polar structure from which the Berry phase could be followed, at 0 K", "program": "The DFT code, with our own scripts for that search", "known_error": "The search can miss a real ferroelectric, as in our tests it did NaNO₂, which reverses by turning its groups."}, "notes": ["The remaining notes are on the crystal's structure and ground state.", "In our tests on oxides, the gap in r²SCAN with a U missed measured ones by 0.5 eV on average, and was about as often too wide as too narrow.", "r²SCAN+U can choose the wrong magnetic order, or give one to a crystal that really has none."], "values": {"spontaneous_polarisation_μC_per_cm2": null, "switching_barrier_upper_bound_meV_per_atom": null, "polar_well_depth_upper_bound_meV_per_atom": null, "ideal_switching_field_upper_bound_MV_per_cm": null}, "structure": {"cell": {"a": 6.561, "b": 8.528, "c": 4.719, "beta": 102.06}, "sites": [["Zr", "2a", 0, 0, 0], ["V", "2a", 0, 0.3752, 0], ["Si", "4c", 0.222, 0.6867, 0.4086], ["O", "2b", 0, 0.6827, 0.5], ["O", "4c", 0.112, 0.1853, 0.2823], ["O", "4c", 0.227, 0.8448, 0.2134], ["O", "4c", 0.2462, 0.5317, 0.2172]], "relaxed_in": "r²SCAN+U (U = 1 eV on V)", "starting_structure": "a calculated one from the Open Quantum Materials Database"}, "ground_state": {"method": "r²SCAN+U", "program": "dft", "energy_above_hull_meV_per_atom": 53, "magnetic_order": "antiferromagnetic"}, "notes_on_the_results": {"notes": ["No polarisation is given. It would be the change from a non-polar structure that lies halfway between the crystal and a copy with its whole polarisation reversed. No such structure was found in the crystal's own cell that the atoms could reach by moving directly, without colliding. A non-polar structure that leads to no such copy may still lie nearby. Each atom is taken straight to a nearby place of its kind in the reversed copy, so routes on which a group turns far, and most on which layers slide, aren't tried. Nor are those in which spins turn over, or electrons hop between atoms."]}}